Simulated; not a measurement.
{"formula": "LaPdSb3", "space_group": "Pbcm", "property": "orbital make-up of the electronic states", "method": {"name": "r²SCAN+rVV10, with Löwdin's projections of the states", "program": "our DFT code", "known_error": "In our tests on 61 crystals, our DFT code and VASP agreed within 0.05 eV on a centre and 1 point on a share nine times in ten, but another choice of orbitals often changes a share by 10 to 60% of itself, and typically moves a centre by 0.1 eV, or by 0.3 for an early metal's d and 0.7 for a metal's p."}, "notes": ["Our DFT code projects the states on free atoms' orbitals, made orthogonal by Löwdin's method, and our own script averages over energy, so counts and shares are approximate.", "A shell's centre is the mean energy of the middle 80% of its filled states, over all its element's atoms, and its marks are the means around their 10% and 90% points. Its count includes its share of the bonds, so a formally empty shell has one too.", "Energies are from the Fermi level, and states are counted down to −12 eV, or −17 for La 5d, Sb 5s and Sb 5p. A shell may have gaps between its marks, so its centre is a mean and needn't be a level. Weight in a distant band can pull a mark far out, and the centre too.", "Densities of states are of both spins, and are converged to about 5%, except beside narrow peaks and in dips. Those at the Fermi level are averaged over about 0.1 eV, so beside a steep edge they take in its tail.", "The rest of the states lies in shells that aren't named, such as most elements' outer s, or in no orbital, as between the atoms. Most metals' empty p shells aren't projected on, so their neighbours' counts and shares take in part of that weight.", "The d shell of La is wide enough to take in part of the neighbours' states, so its weight in the filled states and at the Fermi level can be too high.", "The f shell of La is empty in the free atom, so its count is mixed in from other states, and its weight in the filled states and at the Fermi level depends much on the projection.", "These states are calculated without spin–orbit coupling, which would split Sb 5p."], "structure": {"cell": {"a": 13.048, "b": 6.363, "c": 12.541}, "sites": [["La", "4c", 0.1984, 0.25, 0], ["La", "4d", 0.1913, 0.7255, 0.25], ["Pd", "8e", 0.4, 0.5494, 0.6342], ["Sb", "4c", 0.4735, 0.25, 0], ["Sb", "4c", 0.7322, 0.25, 0], ["Sb", "4d", 0.2786, 0.2355, 0.25], ["Sb", "4d", 0.4372, 0.5783, 0.25], ["Sb", "8e", 0.0028, 0.5116, 0.622]], "relaxed_in": "r²SCAN+rVV10", "starting_structure": "a measured one from the Crystallography Open Database"}, "values": {"filled_shells": {"La 5d": {"electrons_per_atom": 2.2, "centre_eV": -2.69, "lower_mark_eV": null, "upper_mark_eV": -0.7}, "La 4f": {"electrons_per_atom": 0.2, "centre_eV": -1.54, "lower_mark_eV": -5.0, "upper_mark_eV": -0.3}, "Pd 4d": {"electrons_per_atom": 9.3, "centre_eV": -3.79, "lower_mark_eV": -5.4, "upper_mark_eV": -2.0}, "Sb 5s": {"electrons_per_atom": 1.6, "centre_eV": -9.34, "lower_mark_eV": -11.1, "upper_mark_eV": -4.6}, "Sb 5p": {"electrons_per_atom": 3.3, "centre_eV": -2.9, "lower_mark_eV": -6.0, "upper_mark_eV": -0.9}}, "states_at_the_fermi_level_per_eV_per_atom": 0.24, "mean_states_per_eV_per_atom_in_ranges_from_the_fermi_level": {"−1.5 to 0 eV": 0.5, "−0.3 to 0 eV": 0.34, "0 to 0.3 eV": 0.24, "0 to 1.5 eV": 0.45}, "shares_at_the_fermi_level_percent": {"Sb 5p": 59, "La 5d": 13, "Pd 4d": 12, "Sb 5s": 8, "La 4f": 5, "the rest": 4}, "states_at_the_fermi_level_per_eV_per_atom_of_its_element": {"La 5d": 0.15, "La 4f": 0.06, "Pd 4d": 0.14, "Sb 5s": 0.03, "Sb 5p": 0.23}}, "ground_state": {"method": "r²SCAN+rVV10", "program": "our DFT code", "energy_above_hull_meV_per_atom": 0, "magnetic_order": "none"}, "notes_on_the_results": {"notes": ["Part of La 5d lies far down, among the s bands, which pull its lower mark down to −8.3 eV, so that isn't given as a value.", "Within 1.5 eV of the Fermi level the density of states, per eV and atom and averaged over about 0.1 eV, is highest (0.91) at the lower end of that range. Within 1.5 eV of the Fermi level it is lowest (0.23) at +0.15 eV."]}, "run_times": {"this_property": ["Our DFT code, r²SCAN+rVV10 single point with density of states (40 atoms, 54 k-points, 330-point k-mesh for the density of states): 8.2 min on 16 vCPUs (AMD EPYC)."]}}